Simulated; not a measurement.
{"formula": "ZrAs", "space_group": "Fm-3m", "property": "relaxed structure and formation energy", "method": {"name": "r²SCAN", "program": "dft", "known_error": "On compounds other than oxides and halides in our tests, it missed measured formation enthalpies by 0.06 eV per atom and volumes by 1.6% on average. Its competing phases and elements may have used any of our builds. Put on one zero, their energies agreed within 0.13 meV per atom in nine of ten, but about one magnetic run in fifty ended in another state."}, "notes": ["A learned potential took the relaxation's first steps, and DFT finished it. No distortion of lower symmetry was looked for, except any that an order of spins or orbitals brings, so the crystal may be unstable against one.", "The hull is built from a list of measured and predicted phases of these elements, in the same method. Most of those were relaxed by a learned potential and then loosely by DFT, which in a few left the potential's cell as it was.", "In our tests the cohesive energies of 22 transition metals missed by 0.4 eV per atom on average, and a compound carries its elements' errors in proportion.", "The states at the Fermi level are averaged over about 0.1 eV.", "The formation energy is relative to ω-Zr (lower in r²SCAN than its usual form) and black As (not its usual form).", "A real form can lie above another if it is made at high pressure or temperature. DFT can also misrank two forms, as r²SCAN puts rutile above anatase, and hcp Co above bcc."], "caution": "Some of these results are doubtful; see the notes after them.", "values": {"formation_energy_eV_per_atom": -1.267, "energy_above_hull_meV_per_atom": 65, "cohesive_energy_eV_per_atom": 5.55, "band_gap_eV": 0.0, "states_at_fermi_level_per_eV_per_atom": 0.5, "unenhanced_sommerfeld_coefficient_mJ_per_K2_per_mol_of_atoms": 1.19, "density_g_per_cm3": 6.78, "volume_Å3_per_atom": 20.34, "magnetic_order": "none", "dimensions_of_bonding": 3, "is_polar": false, "nearest_neighbours_Å": {"Zr–As": 2.73}, "neighbours": {"Zr": "6 As at 2.73 Å [ZrAs₆ octahedron]", "As": "6 Zr at 2.73 Å"}, "shortest_distances_of_other_pairs_Å": {"Zr–Zr": 3.86}, "lowest_mixture_of_other_formulas": [{"formula": "Zr4As3", "space_group": "I-43d", "share_of_atoms": 0.7, "formation_energy_eV_per_atom": -1.176, "structure_is_by_analogy": true}, {"formula": "ZrAs2", "space_group": "Pnma", "share_of_atoms": 0.3, "formation_energy_eV_per_atom": -0.959, "structure_is_from": "the Materials Project"}], "energy_above_that_mixture_meV_per_atom": -156}, "measured": ["Measured on ZrAs (P63/mmc): band gap 0 eV (metallic, no gap).", "Measured on ZrAs (P63/mmc): volume 20.16 Å³/atom (diffraction)."], "structure": {"cell": {"a": 5.459}, "sites": [["Zr", "4a", 0, 0, 0], ["As", "4b", 0.5, 0.5, 0.5]], "relaxed_in": "r²SCAN", "before_relaxation": {"source": "a calculated one from the Materials Project", "space_group": "Fm-3m", "cell": {"a": 5.459}, "sites": [["Zr", "4a", 0, 0, 0], ["As", "4b", 0.5, 0.5, 0.5]]}}, "notes_on_the_results": {"notes": ["Through its 6 As, Zr shares edges with 12 Zr, and corners with 6 Zr (Zr–As–Zr 180°).", "The crystal lies 65 meV per atom above another structure of this formula, a measured one (COD 9008970) in space group P6_3/mmc. That structure has a formation energy of −1.332 eV per atom and 20.5 Å³ per atom, and is listed with 8 atoms in its primitive cell. On its own mesh of k-points, that structure's gap is zero in r²SCAN.", "The relaxed crystal is itself among the listed phases, one from the Materials Project, and the Materials Project or the COD lists a sample in its space group.", "No lower state came from starting with parallel spins."]}, "run_times": {"relaxation_and_ground_state": ["r²SCAN single point, 4 runs (2 atoms): from 4 s (6×6×6 k-mesh, spin-polarised) to 6 s (11×11×11 k-mesh, spin-polarised, light settings) on 4 vCPUs (AMD EPYC), summing to 19 s.", "r²SCAN relaxation, 2 runs (2 atoms, 4 steps): 8 s (13×13×13 k-mesh) and 8 s (17×17×17 k-mesh) on 4 vCPUs (AMD EPYC).", "r²SCAN single point with band energies (2 atoms, 10×10×10 k-mesh, bands at 177 k-points): 6 s on 4 vCPUs (AMD EPYC).", "Together these used 2.7 vCPU-minutes."]}}